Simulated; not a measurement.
{"property": "XPS core-level shifts at a defect", "host": "wurtzite GaN", "formula": "GaN", "space_group": "P6_3mc", "defect": "Si on a site of Ga next to a vacancy of Ga", "symbol": "Si_Ga–v_Ga(-2)", "charge": -2, "series": ["Core-level shifts of Si in wurtzite GaN", "Core-level shifts of the host's atoms around a guest on a site of Ga next to a vacancy of Ga in wurtzite GaN"], "method": "Every value is calculated by DFT, and not measured, in the plane-wave PAW program VASP 6.6.1. The cell has 156 sites, on a lattice from r²SCAN in our DFT code, with one mean-value k-point, a cutoff of 410 eV, a finer grid for the density than usual and the PAW files Ga_d_GW, N and Si_GW. The start is the lowest state of this charge in an earlier search of many sites, shapes and spins, in r²SCAN and HSE06. Its relaxation is in the meta-GGA r²SCAN, as a closed shell. That state's bonds, charges and core levels are used to choose at most three atoms, within 5.5 Å of the defect. On that structure, r²SCAN, the screened hybrid HSE06 and the GGA PBEsol give each one's binding energy as the difference of two total energies (ΔSCF), without and with a whole core hole. Its electron leaves the cell, the valence electrons relax, and the atoms and the other core electrons are held. The hole has no spin, and there is no spin–orbit coupling. Such an energy holds a constant of the PAW file, so only its shift is given, from a reference in the same supercell. Our own code aligns each cell with the perfect one by its far atoms' core levels, and takes out the potential of a charged defect's images, as Kumagai and Oba's point charges (Phys. Rev. B 89, 195205) in the crystal's calculated static permittivity. Bader charges are from critic2, with the smooth valence density summed in the whole density's basins, so they can differ from all-electron ones. The warm-ups start from neutral atoms' density, which in a charged cell draws a harmless warning from VASP's mixer (BRMIX).", "definitions": "A positive shift is to a higher binding energy. It's that between two peaks of one sample, with one Fermi level, in the limit of few defects. A defect that moves the Fermi level also moves all the peaks together, which isn't counted. A charged defect's own potential is counted, with no screening by free carriers or by a nearby defect of the other sign. The initial-state part is from the Kohn–Sham core level in the ground state, and the screening part is the rest, which is negative where the electrons screen the hole better than at the reference. The final state is the one that an SCF with a closed shell reached, and there are no satellites, widths or intensities. Few atoms lie beside a dilute defect, so a shift doesn't show that its peak could be seen. A small v is a vacancy.", "lab_check": "This method missed its lab check, whose mark was a mean miss of 25%. On 36 shifts of a host's atom with one or two known bonds changed, r²SCAN's mean miss was 0.63 eV, or 56% of the measured shifts' mean size (59% in HSE06 and 52% in PBEsol). Of the 34 that were measured at 0.3 eV or more, it gave 33 the right sign and 1 almost no shift, but it gave the smaller shift of Si–H in silicon the wrong sign. All are lines of O, C, Si, Ge or As, so no metal's line was checked, and none was measured at a lone defect in a bulk crystal. They are of the same bond at a surface, at an interface or in a film, where its strain, screening and charge differ. Our shift was too large in 13 of the 14 where our defect was charged (mostly O–H), and too small in 15 of the 22 where it was neutral. On 6 shifts between two forms of a guest, mostly in heavily doped or implanted samples, r²SCAN's mean miss was 2.55 eV (89%), with every sign right. Most of that miss is from two shifts in SiO₂ between forms of opposite charge, which it made about 2.5 times too large.", "known_error": "In our tests in r²SCAN, a cell about twice as large moved 35 shifts at 16 charged defects by a mean 0.02 eV (1.5% of their mean size) and at most 0.08, and 12 shifts at 6 neutral ones by a mean 0.04 eV (6%) and at most 0.15, at a deep defect in silicon. A cutoff of 600 eV with harder PAW files for the light elements moved 20 shifts by a mean 0.01 eV (0.7%). Like atoms' core levels in the perfect cells differ by up to 0.04 eV, and mostly by under 0.01, so a shift of under 0.1 eV means little. Searching 61 defects again, with three times the random moves, found a lower state at 7 of their 183 stable charges (4%).", "notes": ["In our tests on a few gas molecules, the frozen core of this PAW file for Si made Si 2p shifts about 10% larger than all-electron ΔSCF's in PySCF with bonds to F or Cl, and about 20% with bonds to O."], "lines": [{"line": "Si 2p", "atom": "Si1", "which": "the defect's own Si", "neighbours_in_r²SCAN": "4 N at 1.69 to 1.81 Å", "Bader_charge_in_r²SCAN_e": 3.04, "against": "the line of Si_Ga(+1) in the same crystal", "shift_eV": {"r²SCAN": -1.47, "HSE06": -1.49, "PBEsol": -1.44}, "agreement_between_methods": "The three methods agree on the sign. They span 0.05 eV, or 3% of their mean size.", "parts_in_r²SCAN_eV": {"initial_state": -1.49, "screening": 0.02}, "alignment_and_images_included_in_r²SCAN_eV": -1.07, "reference_sites_in_r²SCAN": [{"neighbours": "4 N at 1.78 to 1.79 Å", "Bader_charge_e": 3.04}]}, {"line": "N 1s", "atom": "N2", "which": "the N whose bonds the defect changes most, or one of several such, which is on or near a site of its own, 1.7 Å from the nearest part of the defect", "neighbours_in_r²SCAN": "1 Si at 1.69 Å and 2 Ga at 1.89 to 1.90 Å", "Bader_charge_in_r²SCAN_e": -1.89, "against": "the line of N in the perfect crystal", "shift_eV": {"r²SCAN": -1.5, "HSE06": -1.55, "PBEsol": -1.49}, "agreement_between_methods": "The three methods agree on the sign. They span 0.06 eV, or 4% of their mean size.", "parts_in_r²SCAN_eV": {"initial_state": -1.79, "screening": 0.29}, "alignment_and_images_included_in_r²SCAN_eV": -0.74, "reference_sites_in_r²SCAN": [{"neighbours": "4 Ga at 1.95 Å", "Bader_charge_e": -1.61}]}, {"line": "N 1s", "atom": "N6", "which": "of the N at and around the defect, the one with the largest initial-state shift, which is on or near a site of its own, 2.1 Å from the nearest part of the defect", "neighbours_in_r²SCAN": "3 Ga at 1.84 to 1.85 Å", "Bader_charge_in_r²SCAN_e": -1.58, "against": "the line of N in the perfect crystal", "shift_eV": {"r²SCAN": -2.19, "HSE06": -2.27, "PBEsol": -2.12}, "agreement_between_methods": "The three methods agree on the sign. They span 0.15 eV, or 7% of their mean size.", "parts_in_r²SCAN_eV": {"initial_state": -2.25, "screening": 0.06}, "alignment_and_images_included_in_r²SCAN_eV": -0.72, "reference_sites_in_r²SCAN": [{"neighbours": "4 Ga at 1.95 Å", "Bader_charge_e": -1.61}]}], "structure_in_r²SCAN": {"shape": "One Si lies on a 4-fold site of Ga, with 4 N at 1.69 to 1.81 Å. A 4-fold site of Ga is empty, 3.18 Å from the Si.", "largest_force_eV_per_Å": 0.02, "triplet_above_the_closed_shell_at_this_structure_and_k_point_eV": 2.33, "nearest_and_most_shifted_atoms": {"columns": "atom, x, y and z (Å from the defect's middle), Bader charge (e), and initial-state shift (eV; Ga 2p, N 1s and Si 2p) from its own site in the perfect crystal, or for one of the defect's own atoms from its reference", "rows": ["Si1 -0.810 -1.370 -0.012 +3.04 -1.49", "N2 -0.960 0.187 -0.638 -1.89 -1.79", "N3 0.652 -2.235 -0.583 -1.86 -0.29", "N4 -0.796 -1.402 1.788 -1.85 -0.30", "N5 -2.262 -2.297 -0.566 -1.84 -0.28", "N6 2.535 0.387 -0.677 -1.58 -2.25", "N7 0.810 3.372 -0.678 -1.58 -2.24", "N8 0.813 1.372 2.138 -1.58 -2.18", "Ga9 -0.759 0.441 -2.511 +1.63 -0.80", "Ga10 -2.322 1.330 0.011 +1.63 -0.79", "Ga11 2.364 -1.309 0.011 +1.61 -0.91", "Ga12 -0.747 0.479 2.538 +1.61 -0.89", "Ga13 2.395 0.468 -2.520 +1.61 -1.11", "Ga14 -2.346 -2.289 -2.569 +1.61 -0.31", "Ga15 0.809 3.175 2.563 +1.62 -1.08", "Ga16 2.374 0.477 2.567 +1.62 -1.09", "Ga17 0.815 3.203 -2.522 +1.61 -1.10", "Ga18 2.371 4.094 0.002 +1.61 -1.11", "Ga19 3.953 1.361 0.004 +1.61 -1.12"]}, "references": {"Si_Ga(+1)": "One Si lies on a 4-fold site of Ga, with 4 N at 1.78 to 1.79 Å."}, "primitive_cell_Å": ["3.1839 0.0000 0.0000", "-1.5920 2.7574 0.0000", "0.0000 0.0000 5.1846"], "supercell_matrix": [[3, -1, 1], [-2, -3, 2], [1, -2, -2]], "nearest_image_Å": 12.6}, "run_times": ["r²SCAN relaxation in VASP, with core levels and a triplet's single point, 2 runs (155 to 156 atoms): 995 to 2,361 s each on 16 vCPUs (AMD EPYC).", "r²SCAN relaxation of the perfect cell in VASP, with core levels (156 atoms): 701 s on 16 vCPUs (AMD EPYC).", "r²SCAN single point in VASP, and its Bader charges in critic2, 3 runs (155 to 156 atoms): 589 to 705 s each on 16 vCPUs (AMD EPYC).", "r²SCAN single points without a core hole and with each, in VASP, from a semilocal warm-up, 3 runs (155 to 156 atoms): 641 to 1,252 s each on 16 vCPUs (AMD EPYC).", "HSE06 single point without a core hole, in VASP, from a semilocal warm-up, 3 runs (155 to 156 atoms): 2,796 to 3,167 s each on 16 vCPUs (AMD EPYC).", "HSE06 single point with a core hole, in VASP, from a semilocal warm-up, 5 runs (155 to 156 atoms): 1,726 to 3,098 s each on 16 vCPUs (AMD EPYC, Intel Xeon).", "PBEsol single points without a core hole and with each, in VASP, from a semilocal warm-up, 3 runs (155 to 156 atoms): 357 to 997 s each on 16 vCPUs (AMD EPYC).", "PBEsol single point without a core hole, in VASP, from a semilocal warm-up (156 atoms): 181 s on 16 vCPUs (Intel Xeon)."]}